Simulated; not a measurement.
{"formula": "RbAu(SeO4)2", "space_group": "C2/m", "property": "Bader charges", "method": {"name": "r²SCAN, with Bader's analysis of the density", "program": "our DFT code", "known_error": "In our tests on over 100 crystals, our DFT code's and VASP's mean charges of an element differed by 0.01 e in the median, and by about 0.3 e at most, in perchlorates, where our DFT code's match a calculation with all the electrons."}, "notes": ["Sites are numbered by element in the order of the structure's list, and are given only where an element's atoms differ by 0.05 e or more.", "A Bader charge is not an oxidation state: in a salt it's usually smaller, and in an alloy it also counts how the atoms share the space.", "Our own script averages the atoms' charges, and gives any maximum of the density on a bond between two like atoms of a non-metal or metalloid to those atoms.", "The values leave out spin–orbit coupling.", "The remaining notes are on the crystal's structure and ground state.", "In our tests on compounds of Rh, Ir, Pd, Pt or Au with oxygen or a halogen, the gap in r²SCAN was typically 30 to 50% narrower than HSE06's, which may itself be too wide."], "structure": {"cell": {"a": 10.772, "b": 5.27, "c": 7.485, "beta": 116.6}, "sites": [["Rb", "2a", 0, 0, 0], ["Au", "2d", 0, 0.5, 0.5], ["Se", "4i", 0.1991, 0, 0.6552], ["O", "4i", 0.1739, 0, 0.4264], ["O", "4i", 0.3557, 0, 0.8302], ["O", "8j", 0.117, 0.2486, 0.7062]], "relaxed_in": "r²SCAN", "starting_structure": "a measured one from the Crystallography Open Database"}, "values": {"mean_charges_e": {"Rb": 0.93, "Au": 1.34, "Se": 2.9, "O": -1.01}, "charges_of_unlike_sites_e": {"O1": -1.07, "O2": -1.04, "O3": -0.97}, "mean_basin_volumes_Å3": {"Rb": 26.6, "Au": 17.9, "Se": 8.2, "O": 15.9}}, "ground_state": {"method": "r²SCAN", "program": "our DFT code", "energy_above_hull_meV_per_atom": 0, "magnetic_order": "none"}, "run_times": {"this_property": ["Our DFT code, r²SCAN single point with Bader charges (12 atoms, 192 k-points): 19 s on 4 vCPUs (AMD EPYC)."]}}